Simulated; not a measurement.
{"formula": "TiS2", "space_group": "R-3m", "property": "point defect", "of": {"defect": "F on S's site"}, "method": {"name": "DD-RSH-CAM supercell at one k-point, with the atoms held where r²SCAN+rVV10 left them after a search in PBEsol, and corrected for its size", "program": "VASP 6.6.1, with our DFT code for the band gap and the permittivities, and pydefect 0.10.1 for the correction", "known_error": "Seventeen donors' levels were 0.19 eV from measured ones on average, but the six deeper than 0.1 eV were 0.4 off and the worst 1.7."}, "notes": ["Charges from +1 to −1 were calculated, in a supercell of 48 atoms whose images lie 10.1 Å apart. There, at one mean-value k-point, away from Γ, VASP relaxed eight defect structures with PBEsol, and then, with r²SCAN+rVV10, the best at each charge that the defect held. A relaxation stops, often at its first step in the second functional, once it is predicted to gain under 4 meV more in the first or 8 meV in the second, and that gain is counted. One that runs out of steps may have up to 50 meV left. The size correction (after Kumagai and Oba) uses a static permittivity of 6 to 130 by axis.", "Only the nearest neighbours are listed, so longer bonds may be left out.", "A shallow level's depth isn't the hybrid's own, since the model takes its mass and permittivity from the study in r²SCAN."], "caution": "Some of these results are doubtful; see the notes after them.", "values": {"host_band_gap_eV": 0.74, "stable_charges": [1, 0], "transition_levels": [{"charges": "+1/0", "above_valence_band_eV": 0.74, "below_conduction_band_eV": 0.0, "kind": "shallow donor"}]}, "structure": {"cell": {"a": 3.41, "c": 18.91}, "sites": [["Ti", "3a", 0, 0, 0], ["S", "6c", 0, 0, 0.4076]], "relaxed_in": "r²SCAN+rVV10", "starting_structure": "a calculated one from the Materials Project"}, "ground_state": {"method": "r²SCAN+rVV10", "program": "our DFT code", "energy_above_hull_meV_per_atom": 27, "magnetic_order": "none"}, "notes_on_the_results": {"notes": ["VASP then ran DD-RSH-CAM on two of the defect's structures and on the perfect cell, with the atoms held. Those are the states that were stable in r²SCAN or might become so, and the hybrid hasn't tested any other charge. The valence-band top is the perfect cell's highest level, moved by r²SCAN's step from its k-point to the true top, and the gap of 0.7 eV is DD-RSH-CAM's by our DFT code. DD-RSH-CAM's share of exact exchange falls from 100% at short range to 7% at long range, which is the inverse of the crystal's electronic permittivity, and is half way between at 0.4 Å. Where a band edge is made of d levels whose shell isn't full, DD-RSH-CAM's gap can be far too wide: by 1 to 3 eV in the monoxides from MnO to NiO (Liu et al., 2020, J. Phys.: Condens. Matter 32, 015502). In our tests it is 0.7 eV too wide in TiO₂, whose shell is empty, and in LiCoO₂, whose cobalt has no moment, it is 6.5 eV where HSE06 gives 4.2.", "As the Fermi level rises through the gap, the defect's charge goes from +1 to 0. (+1/0) is shallow: no deeper state of its electron was found, and a hydrogen-like model with a calculated band mass of 0.64 free-electron masses binds it by under 0.01 eV. No negative state was found to be stable in the gap.", "Counting from the valence-band top, the study from r²SCAN+rVV10's energies, in HSE06's gap of 0.7 eV, has (+1/0) shallow, under 0.01 eV from the conduction-band bottom by a hydrogen-like model.", "At a charge of +1, it has 3 Ti at 2.21 Å, where S had 3 Ti at 2.42 Å, and lies 0.6 Å off the site.", "In DD-RSH-CAM some of the charge is in a band at a charge of 0, so that state is left out.", "At a charge of −1 the extra electrons spread widely from each of the search's usual starting structures that settled in PBEsol, whose conduction band lies too low. So four distorted starting structures were relaxed again at a k-point where that band lies 0.18 eV higher. None gave a settled structure with those electrons localised in the gap. A DX centre isn't ruled out.", "These further numbers aren't settled. A state at a charge of 0 isn't counted, since some of the charge is in a band. If it is counted, then by DD-RSH-CAM's own states, at +1 and 0, (+1/0) lies 0.00 eV below the conduction-band bottom. The energy of so spread an electron depends on the cell. At its one k-point, the perfect crystal's lowest empty level lies 0.16 eV above the conduction-band bottom, and the electron gains up to 0.13 eV by exchange with itself.", "The remaining notes are on the crystal's structure and ground state.", "The crystal's relaxation moved far from the starting structure.", "The crystal lies 27 meV per atom above another structure of this formula, one from the Materials Project in space group P-3m1.", "In r²SCAN+rVV10, a gap as narrow as this crystal's is often half the real one, or less."]}, "run_times": {"this_property": ["Our DFT code, r²SCAN DFPT permittivity and Born charges with their ground state (3 atoms, 722 k-points, 3,136-point k-mesh for the density and further k-points of its own for the field's response): 64 s on 4 vCPUs (AMD EPYC).", "Our DFT code, RPA@r²SCAN dielectric matrix at one q-point with its ground state (3 atoms, 16 k-points, 570 empty bands, 150 eV screening cutoff): 4 s on 4 vCPUs (AMD EPYC).", "Our DFT code, DD-RSH-CAM single point, 2 runs (3 atoms, 256 k-points): 14 to 18 s each on 16 vCPUs (AMD EPYC).", "Our DFT code, DD-RSH-CAM's screened stand-in single point with band energies (3 atoms, 256 k-points, bands at 1 k-point): 16 s on 16 vCPUs (AMD EPYC).", "Our DFT code, r²SCAN single point, 2 runs (3 atoms): 5 s (196 k-points) and 6 s (722 k-points) on 4 vCPUs (AMD EPYC).", "Our DFT code, r²SCAN single point with band energies, 3 runs (3 atoms, 432 k-points): from 5 s (bands at 8 k-points) to 7 s (bands at 214 k-points) on 4 vCPUs (AMD EPYC), summing to 17 s.", "Our DFT code, HSE06 single point with band energies (3 atoms, 256 k-points, bands at 1 k-point): 15 s on 16 vCPUs (AMD EPYC).", "Our DFT code, HSE06 single point (3 atoms, 256 k-points): 9 s on 16 vCPUs (AMD EPYC).", "Our DFT code, r²SCAN DFPT Γ-point phonons, permittivity and Born charges with their ground state (3 atoms, 722 k-points, 3,136-point k-mesh for the density and further k-points of its own for the field's response): 26 s on 16 vCPUs (AMD EPYC).", "pydefect, finite-size charge corrections, 8 runs: 2 to 4 s each on 4 vCPUs (AMD EPYC), summing to 27 s.", "Its runs, timed or not, include those on the perfect crystal, and the semilocal search for the defect's structures."]}}